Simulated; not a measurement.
{"formula": "Ag2HgSiSeS3", "space_group": "Cm", "property": "infrared spectrum", "method": {"name": "r²SCAN, from the harmonic vibrations at Γ and the Born charges", "program": "dft", "known_error": "In our tests of r²SCAN on 200 measured infrared and Raman lines of 41 crystals, half of the frequencies were within 1.6% and nine in ten within 7%, soft ones worst, but no intensity was compared with a measurement."}, "notes": ["By symmetry, the optical modes are 12A′ + 9A″, seen in both Raman and infrared spectra.", "Only a few kinds of bond are examined in naming a mode's motion, so it may also stretch others.", "The lines are at their harmonic, transverse frequencies. Stability away from Γ wasn't calculated. Intensities are areas, averaged over directions and for a mole of the formula as it's written. A relative one has the largest as 100. Brackets give the direction of the field that is absorbed. Only the main shares of the kinetic energy are given.", "The values leave out spin–orbit coupling.", "The remaining notes are on the crystal's structure and ground state.", "r²SCAN puts Cu's and Ag's filled d levels too high, so such a compound's gap is typically 0.6 to 1.1 eV too narrow, and can close."], "structure": {"cell": {"a": 8.042, "b": 7.894, "c": 7.048, "beta": 124.17}, "sites": [["Ag", "4b", 0, 0.2235, 0], ["Hg", "2a", 0.4658, 0, 0.4936], ["Si", "2a", 0.9671, 0, 0.4786], ["Se", "2a", 0.3106, 0, 0.7364], ["S", "2a", 0.8572, 0, 0.6923], ["S", "4b", 0.3718, 0.2835, 0.2588]], "relaxed_in": "r²SCAN", "starting_structure": "a calculated one from the Open Quantum Materials Database"}, "values": {"infrared_active_lines": 21, "strongest_line_cm-1": 472, "its_intensity_km_per_mol": 804, "total_intensity_km_per_mol": 2628, "highest_polar_longitudinal_frequency_cm-1": 523, "lines": [{"frequency_cm-1": 20, "symmetry": "A″ (∥ b)", "relative_intensity": 0, "raman_active": true, "kinetic_energy": "Hg 50%, Ag 39%"}, {"frequency_cm-1": 26, "symmetry": "A′ (⊥ b)", "relative_intensity": 0, "raman_active": true, "kinetic_energy": "Ag 47%, Hg 41%"}, {"frequency_cm-1": 45, "symmetry": "A′ (⊥ b)", "relative_intensity": 0, "raman_active": true, "kinetic_energy": "Hg 60%, Ag 18%"}, {"frequency_cm-1": 47, "symmetry": "A″ (∥ b)", "relative_intensity": 1, "raman_active": true, "kinetic_energy": "Ag 86%"}, {"frequency_cm-1": 58, "symmetry": "A′ (⊥ b)", "relative_intensity": 0, "raman_active": true, "kinetic_energy": "Ag 89%"}, {"frequency_cm-1": 66, "symmetry": "A″ (∥ b)", "relative_intensity": 0, "raman_active": true, "kinetic_energy": "Ag 91%"}, {"frequency_cm-1": 114, "symmetry": "A″ (∥ b)", "relative_intensity": 20, "raman_active": true, "kinetic_energy": "Se 34%, Ag 28%, S 22%"}, {"frequency_cm-1": 118, "symmetry": "A′ (⊥ b)", "relative_intensity": 13, "raman_active": true, "kinetic_energy": "Se 39%, Ag 36%"}, {"frequency_cm-1": 139, "symmetry": "A′ (⊥ b)", "relative_intensity": 20, "raman_active": true, "kinetic_energy": "Se 30%, Ag 23%, S 22%"}, {"frequency_cm-1": 168, "symmetry": "A″ (∥ b)", "relative_intensity": 6, "raman_active": true, "kinetic_energy": "Se 43%, S 39%"}, {"frequency_cm-1": 187, "symmetry": "A′ (⊥ b)", "relative_intensity": 0, "raman_active": true, "kinetic_energy": "Se 48%, S 30%"}, {"frequency_cm-1": 220, "symmetry": "A″ (∥ b)", "relative_intensity": 0, "raman_active": true, "kinetic_energy": "S 94%"}, {"frequency_cm-1": 232, "symmetry": "A′ (⊥ b)", "relative_intensity": 6, "raman_active": true, "kinetic_energy": "S 74%, Se 19%"}, {"frequency_cm-1": 241, "symmetry": "A″ (∥ b)", "relative_intensity": 4, "raman_active": true, "kinetic_energy": "S 81%"}, {"frequency_cm-1": 249, "symmetry": "A′ (⊥ b)", "relative_intensity": 3, "raman_active": true, "kinetic_energy": "S 85%"}, {"frequency_cm-1": 268, "symmetry": "A″ (∥ b)", "relative_intensity": 3, "raman_active": true, "kinetic_energy": "S 90%"}, {"frequency_cm-1": 270, "symmetry": "A′ (⊥ b)", "relative_intensity": 5, "raman_active": true, "kinetic_energy": "S 92%"}, {"frequency_cm-1": 331, "symmetry": "A′ (⊥ b)", "relative_intensity": 8, "raman_active": true, "kinetic_energy": "S 57%, Si 29%"}, {"frequency_cm-1": 427, "symmetry": "A′ (⊥ b)", "relative_intensity": 67, "raman_active": true, "kinetic_energy": "Si 53%, S 45%", "motion": "stretches Si–S"}, {"frequency_cm-1": 472, "symmetry": "A″ (∥ b)", "relative_intensity": 100, "raman_active": true, "kinetic_energy": "Si 62%, S 38%", "motion": "stretches Si–S"}, {"frequency_cm-1": 502, "symmetry": "A′ (⊥ b)", "relative_intensity": 66, "raman_active": true, "kinetic_energy": "Si 64%, S 36%", "motion": "stretches Si–S"}]}, "ground_state": {"method": "r²SCAN", "program": "dft", "energy_above_hull_meV_per_atom": 29, "magnetic_order": "none"}, "notes_on_the_results": {"notes": ["The Born charges, as means over directions and each element's atoms, are 1.13 for Ag, 2.70 for Hg, 2.94 for Si, −1.74 for Se and −2.05 for S. A line's dipole needn't follow from the mean Born charges, since their principal values run from 1.78 to 3.21 for Hg, from −2.76 to −1.02 for Se and from −3.51 to −1.19 for S."]}, "run_times": {"this_property": ["r²SCAN DFPT Γ-point phonons, permittivity and Born charges with their ground state (8 atoms, 128 k-points, 432-point k-mesh for the density and further k-points of its own for the field's response): 2.3 min on 16 vCPUs (AMD EPYC).", "r²SCAN DFPT Γ-point phonons with their ground state (8 atoms, 480 k-points): 1.9 min on 16 vCPUs (AMD EPYC).", "Together these used 68 vCPU-minutes."]}}